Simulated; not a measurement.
{"formula": "Sc4Ir7Ga6", "space_group": "Im-3m", "property": "plasma frequency and Fermi velocity", "method": {"name": "r²SCAN", "program": "The DFT code and BoltzTraP2 26.3.1", "known_error": "In our tests on 28 metals, its plasma frequencies missed the measured ones by 13% in the median and were mostly too high, most of all in the magnets Fe and FeSn, at 1.7 and 2.6 times the measured."}, "notes": ["BoltzTraP2 interpolated the bands from 84 irreducible k-points. The sums over the Fermi surface are at 300 K, without spin–orbit coupling. The plasma frequency is Drude's, unscreened. All electrons are taken to have one mean free path λ, which isn't calculated. Correlations that make electrons heavier are left out."], "values": {"plasma_frequency_eV": 2.7, "rms_fermi_velocity_1e5_m_per_s": 3.63, "resistivity_times_mean_free_path_1e-16_ohm_m2": 26.2}, "structure": {"cell": {"a": 8.15}, "sites": [["Sc", "8c", 0.25, 0.25, 0.25], ["Ir", "2a", 0, 0, 0], ["Ir", "12d", 0.25, 0, 0.5], ["Ga", "12e", 0.3083, 0, 0]], "relaxed_in": "r²SCAN", "starting_structure": "a calculated one from the Alexandria database"}, "ground_state": {"method": "r²SCAN", "program": "dft", "energy_above_hull_meV_per_atom": 13, "magnetic_order": "none"}, "notes_on_the_results": {"notes": ["On their own k-mesh, these sums have 0.34 states per eV and atom at the Fermi level."]}, "run_times": {"this_property": ["r²SCAN single point with band energies (17 atoms, 6×6×6 k-mesh, bands at 20 k-points): 21 s on 4 vCPUs (AMD EPYC).", "r²SCAN single point with band energies, 4 runs (17 atoms, 6×6×6 k-mesh): from 11 s (bands at 47 k-points) to 47 s (bands at 320 k-points) on 16 vCPUs (AMD EPYC), summing to 1.8 min.", "BoltzTraP2, band interpolation and Boltzmann transport, 3 runs (17 atoms, 9 bands): from 3 s (20 irreducible k-points) to 4 s (47 irreducible k-points) on 4 vCPUs (AMD EPYC), summing to 10 s.", "Together these used 31 vCPU-minutes."]}}